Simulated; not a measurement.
{"formula": "Am5Tc2O12", "space_group": "C2/m", "property": "relaxed structure and formation energy", "method": {"name": "r²SCAN", "program": "dft", "known_error": "On compounds of Pa to Cm in our tests, with or without rVV10, it missed over 50 measured formation enthalpies by 0.07 to 0.08 eV per atom and 147 volumes by 2.2% on average."}, "notes": ["DFT took every step of the relaxation. No distortion of lower symmetry was looked for, except any that an order of spins or orbitals brings, so the crystal may be unstable against one.", "The values with spin–orbit coupling rest on a further run, with no atom moved and the spins started along c. All the others leave it out. With Pa to Cm we haven't tested the coupling's effect on the formation energy against measurement, and it can differ much between functionals and between programs.", "The hull is built from a list of measured and predicted phases of these elements, in the same method. Most of those were relaxed by a learned potential and then loosely by DFT, which in a few left the potential's cell as it was.", "In our tests the cohesive energies of 22 transition metals missed by 0.4 eV per atom on average, and a compound carries its elements' errors in proportion.", "In our tests the cohesive energies of Th to Cm missed by up to 1 eV per atom.", "The density takes Tc's mass number as 98.", "The density takes Am's mass number as 243.", "The states at the Fermi level are averaged over about 0.1 eV.", "A label such as Am1 counts that element's sites, in the structure's order.", "Our list of phases has no other structure of this formula, so none was compared.", "Nearly all the compounds of Am from which the hull is built are copies of like elements' compounds, so a missing competing phase is likelier than usual.", "A partly filled 5f shell has several states in r²SCAN, and a calculation can end in one that is up to 0.1 eV per atom above the lowest, with another gap and another ranking of the magnetic orders. In our tests against measurement, r²SCAN bound trivalent americium too weakly, by about 0.8 eV for each Am atom, and tetravalent by 0.4. So it can make americium divalent where it really isn't.", "The moments on americium are the spins alone, without the orbital moment. In trivalent americium, the usual kind, the orbital moment cancels the spin, so americium may really have no moment.", "r²SCAN puts the filled 5f levels of americium too high and the empty ones too low, which can close a gap, and then makes its magnetic order unreliable.", "Without a U, r²SCAN can turn an insulating oxide or halide with moments into a metal.", "r²SCAN can give a metal moments that are too large, or that the real one lacks, and can choose the wrong order."], "caution": "Some of these results are doubtful; see the notes after them.", "values": {"formation_energy_eV_per_atom": -2.779, "energy_above_hull_meV_per_atom": 2, "cohesive_energy_eV_per_atom": 5.83, "band_gap_eV": 0.0, "states_at_fermi_level_per_eV_per_atom": 0.41, "unenhanced_sommerfeld_coefficient_mJ_per_K2_per_mol_of_atoms": 0.95, "density_g_per_cm3": 10.04, "volume_Å3_per_atom": 13.96, "magnetic_order": "ferrimagnetic", "kind_of_order_is_decided_in_this_method": true, "net_moment_μB_per_formula_unit": 29.0, "formation_energy_with_spin_orbit_eV_per_atom": -2.83, "band_gap_with_spin_orbit_eV": 0.0, "states_at_fermi_level_with_spin_orbit_per_eV_per_atom": 0.6, "dimensions_of_bonding": 3, "is_polar": false, "nearest_neighbours_Å": {"Tc–O": 1.97, "Am–O": 2.31}, "neighbours": {"Am1": "6 O (2 at 2.31 and 4 at 2.35 Å) [AmO₆ octahedron, angles 76 to 104°]", "Am2 and Am3": "7 O at 2.34 to 2.44 Å", "Tc": "6 O (2 at 1.97, 2 at 2.00 and 2 at 2.07 Å) and 1 Tc at 2.52 Å [TcO₆ octahedron, angles 79 to 100°]", "O1": "2 Tc at 1.97 Å (80° apart) and 1 Am at 2.31 Å", "O2": "2 Tc at 2.07 Å (101° apart) and 2 Am at 2.35 and 2.38 Å", "O3": "4 Am (1 at 2.35 and 3 at 2.38 Å)", "O4": "1 Tc at 2.00 Å and 3 Am (1 at 2.34, 1 at 2.42 and 1 at 2.44 Å)"}, "shortest_distances_of_other_pairs_Å": {"Am–Tc": 3.4, "Am–Am": 3.69}, "lowest_mixture_of_other_formulas": [{"formula": "Am2Tc2O7", "space_group": "Fd-3m", "share_of_atoms": 0.556, "formation_energy_eV_per_atom": -2.464, "structure_is_by_analogy": true}, {"formula": "Am7O12", "space_group": "R-3", "share_of_atoms": 0.44, "formation_energy_eV_per_atom": -3.207, "structure_is_by_analogy": true}, {"formula": "Tc", "share_of_atoms": 0.004}], "energy_above_that_mixture_meV_per_atom": 2}, "structure": {"cell": {"a": 12.709, "b": 5.731, "c": 7.65, "beta": 107.84}, "sites": [["Am", "2a", 0, 0, 0], ["Am", "4i", 0.3097, 0, 0.1489], ["Am", "4i", 0.3148, 0, 0.6657], ["Tc", "4h", 0, 0.2199, 0.5], ["O", "4i", -0.0003, 0, 0.6978], ["O", "4i", 0.499, 0, 0.328], ["O", "8j", 0.1536, 0.2513, 0.0743], ["O", "8j", 0.1645, 0.2564, 0.5832]], "relaxed_in": "r²SCAN", "before_relaxation": {"source": "a guess, made by putting other elements into another crystal's structure, with its cell estimated from like compounds, by learned potentials and a fit to DFT's volumes", "space_group": "C2/m", "cell": {"a": 12.673, "b": 5.751, "c": 7.709, "beta": 107.92}, "sites": [["Am", "2a", 0, 0, 0], ["Am", "4i", 0.3069, 0, 0.1433], ["Am", "4i", 0.3138, 0, 0.6712], ["Tc", "4h", 0, 0.2146, 0.5], ["O", "4i", 0.0007, 0, 0.6986], ["O", "4i", 0.4989, 0, 0.3292], ["O", "8j", 0.1549, 0.2513, 0.0764], ["O", "8j", 0.1602, 0.2486, 0.5798]]}}, "notes_on_the_results": {"notes": ["Through its 6 O, Am1 shares edges with 2 Am, and corners with 8 Am (Am–O–Am 119 to 122°) and 4 Tc. Through its 7 O, Am2 shares edges with 7 Am and 2 Tc, and corners with 3 Am. Through its 7 O, Am3 shares edges with 6 Am and 2 Tc, and corners with 3 Am and 2 Tc. Through its 6 O, Tc shares edges with 4 Am and 2 Tc, and corners with 4 Am.", "The formation energy is relative to distorted double hcp Am (antiferromagnetic in r²SCAN, unlike the real metal), hcp Tc and O₂ molecules.", "The relaxed crystal is itself among the listed phases, one built by analogy with a form of Sm₅Tc₂O₁₂.", "Technetium and americium have no stable isotopes, so this crystal is radioactive.", "In its magnetic order, a distortion shifts atoms by up to 0.01 Å, which is averaged out in the structure that is given. Before that averaging, Am3 has 7 O at 2.32 to 2.44 Å.", "Spin–orbit coupling's change in the states at the Fermi level is so large that it may come from a sharp peak in the density of states, and is then unreliable."]}, "run_times": {"relaxation_and_ground_state": ["r²SCAN single point, 2 runs (19 atoms, 36 k-points, spin-polarised): 95 s to 3.3 min each on 4 vCPUs (Intel Xeon).", "r²SCAN single point, 55 runs (spin-polarised): from 18 s (19 atoms, 120 k-points, light settings) to 6.2 min (38 atoms, 189 k-points) on 16 vCPUs, summing to 74 min.", "r²SCAN relaxation, 8 runs (spin-polarised): from 2.5 min (19 atoms, 180 k-points, 8 steps) to 18 min (38 atoms, 100 k-points, 8 steps) on 16 vCPUs, summing to 89 min.", "r²SCAN single point with band energies, 2 runs (19 atoms, 378 k-points, spin-polarised): 6.6 min (bands at 43 k-points) and 25 min (bands at 283 k-points) on 16 vCPUs (Intel Xeon).", "r²SCAN single point with density of states (19 atoms, 75 k-points, 600-point k-mesh for the density of states, spin-polarised): 63 s on 16 vCPUs (AMD EPYC).", "r²SCAN+SOC single point with density of states (19 atoms, 75 k-points, 600-point k-mesh for the density of states): 31 min on 16 vCPUs (Intel Xeon).", "Together these used 61 vCPU-hours."]}}